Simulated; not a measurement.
{"material": "Zr₅Te₄ on Si(001)", "family": "metallic compounds on silicon and germanium", "design": {"semiconductor": "Si", "face": "(001)", "contact": "Zr5Te4"}, "name": "Zr₅Te₄ on Si(001)", "semiconductor": "Si", "semiconductor_face": "(001)", "contact": "Zr5Te4", "contact_structure": "relaxed from COD 8101423", "contact_space_group": "I4/m", "spin": "none, so any magnetic order is left out", "terminating_element": null, "segregated_element": null, "method": "Periodic cells of alternating semiconductor and contact, each with two interfaces and its own orientation of the contact, which takes the strain. The learned potential PET-MAD chose each cell's endings and arrangement. Our DFT code then relaxed all but the semiconductor's middle in r²SCAN (PAW, 480 eV). A barrier joins r²SCAN's Fermi level to the bulk's HSE06 band edges through the electrostatic potential in that middle, with spin–orbit coupling in the valence edge. It and the interface energy are means of the cell's two interfaces. The interface energy is against the bulk semiconductor and the strained contact, whose strain energy is the learned potential's, at the chemical potentials given, which are in the middle of any range that is left free, and against the pure element for any added atoms. That with no reservoir has each cell at the potentials that favour it least, of those that the two crystals allow. A relaxation has settled once its forces are under 0.12 eV/Å and the next step promises under 0.03 eV, or once they are under 0.35 eV/Å and two steps have gained under 0.03 eV.", "check_against_measurements": {"summary": "This method failed its comparison with measurements on such contacts. Against published barriers of 12 compound contacts on Si and Ge, half of them sputtered nitrides and most with one reading, it was 0.30 eV off (root mean square). The difference between two contacts was 0.36 eV off, which is worse than the 0.26 eV of predicting none, and had the right sign in only 7 of 18 pairs that differ by 0.2 eV or more. Three of the nitrides, including the worst miss, had an amorphous layer at the interface, which the calculation lacks, but it fails without them too. SiGe and interface energies are unchecked. So these values are this method's, and aren't known to be a real contact's.", "properties": {}}, "notes": ["every interface is clean and at 0 K; the search lets the outer 3 to 4 Å of each crystal mix, which for a reactive metal can take up most or all of the contact, as that may be only 11 Å thick", "the search is short and can miss the lowest arrangement, and the barriers have no image lowering or band bending", "the k-mesh is shifted to leave out the zone's centre, so states at a band's very edge aren't sampled; a negative barrier means that the Fermi level lies in the band, and its size is rough", "VASP supplied the band edges' small steps from the k-mesh to the true extrema, and the spin–orbit shift"], "caution": "Some of these results are doubtful; see the notes after them.", "electron_barrier_eV": 0.23, "hole_barrier_eV": 0.88, "hse06_band_gap_eV": 1.12, "interface_energy_J_per_m2": 0.7, "interface_energy_with_no_reservoir_J_per_m2": 1.01, "values_are": "means over the cells", "cells_without_a_result": 0, "barrier_standard_error_eV": 0.09, "barrier_standard_error_is": "from these cells' scatter", "chemical_potentials_against_the_elements_eV": {"Si": 0.0, "Zr": -0.87, "Te": -1.09}, "cells": [{"contact_face": "(110)", "contact_strains_percent": [2.2, -2.9], "area_angstrom2": 118.4, "formula": "Si128Te32Zr44", "electron_barrier_eV": -0.02, "hole_barrier_eV": 1.14, "interface_energy_J_per_m2": 0.53, "k_mesh": [4, 2, 1], "largest_force_eV_per_angstrom": 0.055, "relaxation_settled": true, "thickest_mixed_layer_angstrom": 0.0, "contact_atoms": 76, "contact_atoms_over_3.6_angstrom_from_the_semiconductors": 48, "structure_from_the_learned_potential": {"lattice_angstrom": [[-7.693, 0.0, 0.0], [-3.846, -15.386, 0.0], [3.084, -1.444, 37.65]], "species": ["Te", "Te", "Te", "Te", "Te", "Te", "Te", "Te", "Zr", "Zr", "Zr", "Zr", "Zr", "Zr", "Zr", "Zr", "Zr", "Zr", "Zr", "Zr", "Si", "Si", "Si", "Si", "Si", "Si", "Si", "Si", "Si", "Si", "Si", "Si", "Si", "Si", "Si", "Si", "Si", "Si", "Si", "Si", "Si", "Si", "Si", "Si", "Si", "Si", "Si", "Si", "Si", "Si", "Si", "Si", "Si", "Si", "Si", "Si", "Si", "Si", "Si", "Si", "Si", "Si", "Si", "Si", "Si", "Si", "Si", "Si", "Si", "Si", "Si", "Si", "Si", "Si", "Si", "Si", "Si", "Si", "Si", "Si", "Si", "Si", "Si", "Si", "Si", "Si", "Si", "Si", "Si", "Si", "Si", "Si", "Si", "Si", "Si", "Si", "Si", "Si", "Si", "Si", "Si", "Si", "Si", "Si", "Si", "Si", "Si", "Si", "Si", "Si", "Si", "Si", "Si", "Si", "Si", "Si", "Si", "Si", "Si", "Si", "Si", "Si", "Si", "Si", "Si", "Si", "Si", "Si", "Si", "Si", "Si", "Si", "Si", "Si", "Si", "Si", "Si", "Si", "Si", "Si", "Si", "Si", "Si", "Si", "Si", "Si", "Si", "Si", "Zr", "Zr", "Zr", "Zr", "Zr", "Zr", "Zr", "Zr", "Zr", "Zr", "Zr", "Zr", "Te", "Te", "Te", "Te", "Te", "Te", "Te", "Te", "Te", "Te", "Te", "Te", "Zr", "Zr", "Zr", "Zr", "Te", "Te", "Te", "Te", "Zr", "Zr", "Zr", "Zr", "Zr", "Zr", "Zr", "Zr", "Zr", "Zr", "Zr", "Zr", "Te", "Te", "Te", "Te", "Zr", "Zr", "Zr", "Zr", "Te", "Te", "Te", "Te"], "cartesian_positions_angstrom": [[-5.348, -11.895, -13.714], [-2.229, -3.552, -13.611], [-5.932, -8.0, -13.597], [-6.495, -4.3, -13.524], [-9.399, -7.392, -13.489], [-7.612, -0.578, -13.492], [-8.77, -11.05, -13.404], [-7.747, -14.81, -13.404], [-10.534, -13.22, -13.312], [-4.627, -2.166, -13.165], [-3.566, -9.587, -13.062], [-4.022, -5.812, -13.012], [-1.92, 0.022, -11.285], [-5.772, -0.001, -11.147], [-5.642, -11.57, -10.901], [-2.069, -3.816, -10.801], [-5.819, -3.867, -10.763], [-5.657, -7.724, -10.784], [-2.031, -7.665, -10.712], [-9.574, -11.513, -10.718], [-3.79, -13.504, -10.458], [-3.902, -1.856, -10.388], [-3.814, -9.652, -10.324], [-3.896, -5.738, -10.279], [-7.626, -13.5, -10.37], [-7.762, -1.878, -10.372], [-7.741, -5.792, -10.385], [-7.641, -9.592, -10.37], [-5.76, -13.542, -8.877], [-5.85, -1.83, -8.874], [-9.542, -13.561, -8.877], [-1.917, -1.822, -8.86], [-5.846, -9.643, -8.787], [-5.934, -5.766, -8.779], [-1.818, -5.738, -8.755], [-9.433, -9.625, -8.75], [-5.743, -11.598, -7.498], [-5.784, -3.799, -7.504], [-9.599, -11.598, -7.498], [-1.937, -3.775, -7.486], [-5.761, -7.705, -7.459], [-5.78, 0.0, -7.423], [-1.92, -7.683, -7.445], [-5.772, -15.37, -7.426], [-3.849, 0.003, -6.099], [-7.672, -11.553, -6.14], [-7.683, -7.693, -6.108], [-0.008, -0.0, -6.092], [-3.831, -11.544, -6.137], [-3.845, -7.692, -6.113], [-3.86, -3.841, -6.138], [-7.7, -3.832, -6.134], [-7.693, -13.462, -4.76], [-7.693, -9.616, -4.76], [-7.693, -5.77, -4.76], [-3.846, -13.462, -4.76], [-3.846, -9.616, -4.76], [-3.846, -5.77, -4.76], [-3.846, -1.923, -4.76], [-7.693, -1.923, -4.76], [-1.923, -1.923, -3.4], [-5.77, -13.462, -3.4], [-5.77, -9.616, -3.4], [-5.77, -1.923, -3.4], [-9.616, -13.462, -3.4], [-9.616, -9.616, -3.4], [-1.923, -5.77, -3.4], [-5.77, -5.77, -3.4], [-1.923, 0.0, -2.04], [-5.77, -11.539, -2.04], [-5.77, -7.693, -2.04], [-5.77, 0.0, -2.04], [-9.616, -11.539, -2.04], [-9.616, -7.693, -2.04], [-1.923, -3.846, -2.04], [-5.77, -3.846, -2.04], [-7.693, -3.846, -0.68], [0.0, 0.0, -0.68], [-3.846, -11.539, -0.68], [-3.846, -3.846, -0.68], [-3.846, 0.0, -0.68], [-7.693, -11.539, -0.68], [-7.693, -7.693, -0.68], [-3.846, -7.693, -0.68], [-7.693, -1.923, 0.68], [-3.846, -13.462, 0.68], [-3.846, -9.616, 0.68], [-3.846, -1.923, 0.68], [-7.693, -13.462, 0.68], [-7.693, -9.616, 0.68], [-7.693, -5.77, 0.68], [-3.846, -5.77, 0.68], [-5.77, -5.77, 2.04], [-5.77, -1.923, 2.04], [-9.616, -13.462, 2.04], [-1.923, -5.77, 2.04], [-1.923, -1.923, 2.04], [-5.77, -13.462, 2.04], [-5.77, -9.616, 2.04], [-9.616, -9.616, 2.04], [-5.77, -3.846, 3.4], [-5.77, 0.0, 3.4], [-9.616, -11.539, 3.4], [-1.923, -3.846, 3.4], [-1.923, 0.0, 3.4], [-5.77, -11.539, 3.4], [-5.77, -7.693, 3.4], [-9.616, -7.693, 3.4], [-3.846, -7.693, 4.76], [-3.846, -3.846, 4.76], [-3.846, 0.0, 4.76], [-7.693, -7.693, 4.76], [-7.693, -3.846, 4.76], [0.0, 0.0, 4.76], [-3.846, -11.539, 4.76], [-7.693, -11.539, 4.76], [-3.85, -5.771, 6.111], [-3.864, -1.918, 6.136], [-7.689, -13.461, 6.092], [-7.705, -5.769, 6.109], [-7.715, -1.909, 6.14], [-3.846, -13.466, 6.096], [-3.833, -9.622, 6.137], [-7.685, -9.63, 6.136], [-9.612, -13.466, 7.423], [-5.769, -13.478, 7.421], [-5.775, -5.782, 7.443], [-1.936, -5.759, 7.458], [-5.754, -9.691, 7.487], [-5.789, -1.867, 7.498], [-9.604, -9.669, 7.504], [-1.953, -1.861, 7.496], [-5.918, -3.841, 8.751], [-5.85, -7.727, 8.752], [-9.452, -7.701, 8.77], [-1.85, -3.819, 8.777], [-9.672, -15.291, 8.876], [-5.76, -11.648, 8.86], [-9.534, -11.639, 8.872], [-5.778, -15.306, 8.871], [-7.644, -7.675, 10.361], [-7.744, -3.872, 10.342], [-7.626, -11.589, 10.355], [-3.914, -15.346, 10.352], [-3.789, -7.723, 10.284], [-3.87, -3.814, 10.321], [-3.784, -11.607, 10.395], [-7.741, -15.348, 10.452], [-5.811, -1.949, 10.716], [-5.663, -5.802, 10.709], [-9.561, -9.598, 10.76], [-2.021, -5.742, 10.782], [-5.625, -9.652, 10.792], [-2.035, -1.899, 10.903], [-9.611, -13.467, 11.147], [-5.773, -13.494, 11.286], [-3.668, -7.652, 13.013], [-4.122, -3.873, 13.056], [-3.058, -11.302, 13.162], [-4.839, -0.239, 13.302], [-3.789, -14.036, 13.403], [-6.607, -2.404, 13.403], [-7.77, -12.877, 13.492], [-5.979, -6.061, 13.489], [-8.887, -9.159, 13.523], [-1.756, -5.459, 13.596], [-5.456, -9.909, 13.606], [-2.335, -1.565, 13.714], [-5.808, -0.214, 16.272], [-10.72, -11.709, 16.271], [-4.845, -4.016, 16.272], [-3.969, -7.836, 16.273], [-3.255, -1.588, 16.403], [-8.14, -13.126, 16.397], [-2.324, -5.424, 16.404], [-9.136, -9.26, 16.396], [-0.801, -3.008, 17.093], [-5.651, -14.511, 17.049], [-7.573, -6.86, 17.055], [-6.66, -10.681, 17.046], [-5.979, -2.28, 18.389], [-10.824, -13.822, 18.374], [-5.054, -6.094, 18.376], [-4.138, -9.928, 18.371], [-3.227, -3.615, 18.834], [-8.072, -15.146, 18.826], [-2.303, -7.452, 18.826], [-9.072, -11.29, 18.818], [-1.477, -1.087, 19.27], [-6.322, -12.629, 19.255], [-8.164, -4.979, 19.276], [-7.247, -8.812, 19.27], [-6.649, -0.398, 20.596], [-3.807, -11.901, 20.552], [-5.639, -4.227, 20.6], [-4.726, -8.047, 20.593], [-4.162, -1.783, 21.252], [-9.045, -13.32, 21.244], [-3.164, -5.646, 21.256], [-9.976, -9.486, 21.245], [-1.579, -3.196, 21.378], [-6.492, -14.693, 21.375], [-8.331, -7.071, 21.376], [-7.453, -10.891, 21.374]]}, "structure_relaxed_in_r2scan": {"lattice_angstrom": [[-7.693, 0.0, 0.0], [-3.846, -15.386, 0.0], [3.052, -1.471, 37.687]], "species": ["Te", "Te", "Te", "Te", "Te", "Te", "Te", "Te", "Zr", "Zr", "Zr", "Zr", "Zr", "Zr", "Zr", "Zr", "Zr", "Zr", "Zr", "Zr", "Si", "Si", "Si", "Si", "Si", "Si", "Si", "Si", "Si", "Si", "Si", "Si", "Si", "Si", "Si", "Si", "Si", "Si", "Si", "Si", "Si", "Si", "Si", "Si", "Si", "Si", "Si", "Si", "Si", "Si", "Si", "Si", "Si", "Si", "Si", "Si", "Si", "Si", "Si", "Si", "Si", "Si", "Si", "Si", "Si", "Si", "Si", "Si", "Si", "Si", "Si", "Si", "Si", "Si", "Si", "Si", "Si", "Si", "Si", "Si", "Si", "Si", "Si", "Si", "Si", "Si", "Si", "Si", "Si", "Si", "Si", "Si", "Si", "Si", "Si", "Si", "Si", "Si", "Si", "Si", "Si", "Si", "Si", "Si", "Si", "Si", "Si", "Si", "Si", "Si", "Si", "Si", "Si", "Si", "Si", "Si", "Si", "Si", "Si", "Si", "Si", "Si", "Si", "Si", "Si", "Si", "Si", "Si", "Si", "Si", "Si", "Si", "Si", "Si", "Si", "Si", "Si", "Si", "Si", "Si", "Si", "Si", "Si", "Si", "Si", "Si", "Si", "Si", "Zr", "Zr", "Zr", "Zr", "Zr", "Zr", "Zr", "Zr", "Zr", "Zr", "Zr", "Zr", "Te", "Te", "Te", "Te", "Te", "Te", "Te", "Te", "Te", "Te", "Te", "Te", "Zr", "Zr", "Zr", "Zr", "Te", "Te", "Te", "Te", "Zr", "Zr", "Zr", "Zr", "Zr", "Zr", "Zr", "Zr", "Zr", "Zr", "Zr", "Zr", "Te", "Te", "Te", "Te", "Zr", "Zr", "Zr", "Zr", "Te", "Te", "Te", "Te"], "cartesian_positions_angstrom": [[-5.333, -11.871, -13.733], [-2.274, -3.594, -13.67], [-5.939, -7.98, -13.613], [-6.505, -4.248, -13.523], [-9.42, -7.432, -13.527], [-7.651, -0.619, -13.48], [-8.799, -11.12, -13.413], [-7.748, -14.784, -13.356], [-10.574, -13.307, -13.255], [-4.617, -2.118, -13.169], [-3.583, -9.596, -13.059], [-4.035, -5.803, -13.04], [-1.927, 0.023, -11.207], [-5.746, 0.014, -11.02], [-5.658, -11.552, -10.914], [-2.04, -3.824, -10.868], [-5.805, -3.868, -10.755], [-5.688, -7.715, -10.781], [-1.996, -7.661, -10.742], [-9.56, -11.501, -10.713], [-3.801, -13.475, -10.493], [-3.877, -1.89, -10.434], [-3.819, -9.629, -10.377], [-3.88, -5.748, -10.352], [-7.62, -13.48, -10.357], [-7.756, -1.889, -10.349], [-7.736, -5.776, -10.3], [-7.635, -9.593, -10.288], [-5.731, -13.543, -8.874], [-5.808, -1.858, -8.845], [-9.61, -13.532, -8.846], [-1.927, -1.843, -8.855], [-5.786, -9.658, -8.786], [-5.878, -5.778, -8.766], [-1.888, -5.724, -8.766], [-9.523, -9.605, -8.749], [-5.734, -11.606, -7.499], [-5.783, -3.815, -7.493], [-9.602, -11.58, -7.489], [-1.947, -3.785, -7.48], [-5.748, -7.716, -7.461], [-5.777, -0.0, -7.438], [-1.928, -7.675, -7.448], [-5.771, -15.381, -7.439], [-3.846, 0.005, -6.101], [-7.67, -11.553, -6.143], [-7.683, -7.694, -6.12], [-0.007, -0.004, -6.096], [-3.83, -11.545, -6.13], [-3.843, -7.692, -6.105], [-3.861, -3.841, -6.13], [-7.707, -3.835, -6.134], [-7.693, -13.462, -4.76], [-7.693, -9.616, -4.76], [-7.693, -5.77, -4.76], [-3.846, -13.462, -4.76], [-3.846, -9.616, -4.76], [-3.846, -5.77, -4.76], [-3.846, -1.923, -4.76], [-7.693, -1.923, -4.76], [-1.923, -1.923, -3.4], [-5.77, -13.462, -3.4], [-5.77, -9.616, -3.4], [-5.77, -1.923, -3.4], [-9.616, -13.462, -3.4], [-9.616, -9.616, -3.4], [-1.923, -5.77, -3.4], [-5.77, -5.77, -3.4], [-1.923, 0.0, -2.04], [-5.77, -11.539, -2.04], [-5.77, -7.693, -2.04], [-5.77, 0.0, -2.04], [-9.616, -11.539, -2.04], [-9.616, -7.693, -2.04], [-1.923, -3.846, -2.04], [-5.77, -3.846, -2.04], [-7.693, -3.846, -0.68], [0.0, 0.0, -0.68], [-3.846, -11.539, -0.68], [-3.846, -3.846, -0.68], [-3.846, 0.0, -0.68], [-7.693, -11.539, -0.68], [-7.693, -7.693, -0.68], [-3.846, -7.693, -0.68], [-7.693, -1.923, 0.68], [-3.846, -13.462, 0.68], [-3.846, -9.616, 0.68], [-3.846, -1.923, 0.68], [-7.693, -13.462, 0.68], [-7.693, -9.616, 0.68], [-7.693, -5.77, 0.68], [-3.846, -5.77, 0.68], [-5.77, -5.77, 2.04], [-5.77, -1.923, 2.04], [-9.616, -13.462, 2.04], [-1.923, -5.77, 2.04], [-1.923, -1.923, 2.04], [-5.77, -13.462, 2.04], [-5.77, -9.616, 2.04], [-9.616, -9.616, 2.04], [-5.77, -3.846, 3.4], [-5.77, 0.0, 3.4], [-9.616, -11.539, 3.4], [-1.923, -3.846, 3.4], [-1.923, 0.0, 3.4], [-5.77, -11.539, 3.4], [-5.77, -7.693, 3.4], [-9.616, -7.693, 3.4], [-3.846, -7.693, 4.76], [-3.846, -3.846, 4.76], [-3.846, 0.0, 4.76], [-7.693, -7.693, 4.76], [-7.693, -3.846, 4.76], [0.0, 0.0, 4.76], [-3.846, -11.539, 4.76], [-7.693, -11.539, 4.76], [-3.851, -5.77, 6.104], [-3.864, -1.918, 6.129], [-7.688, -13.457, 6.095], [-7.704, -5.768, 6.119], [-7.717, -1.909, 6.142], [-3.847, -13.467, 6.1], [-3.832, -9.621, 6.129], [-7.679, -9.627, 6.134], [-9.61, -13.46, 7.437], [-5.768, -13.465, 7.436], [-5.765, -5.785, 7.446], [-1.945, -5.745, 7.459], [-5.746, -9.676, 7.479], [-5.784, -1.88, 7.487], [-9.603, -9.646, 7.491], [-1.959, -1.854, 7.497], [-5.86, -3.855, 8.748], [-5.803, -7.737, 8.763], [-9.504, -7.683, 8.762], [-1.904, -3.802, 8.784], [-9.619, -15.314, 8.843], [-5.763, -11.617, 8.853], [-9.575, -11.601, 8.843], [-5.807, -15.302, 8.871], [-7.646, -7.682, 10.297], [-7.747, -3.865, 10.287], [-7.627, -11.569, 10.346], [-3.917, -15.365, 10.348], [-3.808, -7.711, 10.349], [-3.87, -3.83, 10.368], [-3.811, -11.567, 10.434], [-7.734, -15.369, 10.489], [-5.823, -1.956, 10.709], [-5.694, -5.798, 10.739], [-9.576, -9.59, 10.752], [-2.0, -5.744, 10.775], [-5.649, -9.634, 10.866], [-2.031, -1.907, 10.908], [-9.635, -13.472, 11.014], [-5.761, -13.482, 11.202], [-3.648, -7.652, 13.036], [-4.098, -3.859, 13.051], [-3.063, -11.337, 13.168], [-4.8, -0.146, 13.248], [-3.782, -14.057, 13.35], [-6.573, -2.334, 13.411], [-7.725, -12.833, 13.474], [-5.954, -6.021, 13.525], [-8.868, -9.205, 13.517], [-1.742, -5.474, 13.607], [-5.407, -9.861, 13.668], [-2.347, -1.583, 13.727], [-5.844, -0.205, 16.302], [-10.727, -11.729, 16.282], [-4.879, -4.021, 16.328], [-3.986, -7.848, 16.316], [-3.278, -1.589, 16.42], [-8.121, -13.15, 16.364], [-2.336, -5.422, 16.42], [-9.131, -9.252, 16.39], [-0.823, -3.016, 17.086], [-5.669, -14.52, 17.048], [-7.593, -6.86, 17.062], [-6.69, -10.697, 17.054], [-6.046, -2.298, 18.437], [-10.897, -13.838, 18.432], [-5.115, -6.125, 18.427], [-4.198, -9.967, 18.411], [-3.228, -3.621, 18.865], [-8.081, -15.151, 18.84], [-2.311, -7.459, 18.841], [-9.088, -11.296, 18.817], [-1.42, -1.079, 19.248], [-6.27, -12.619, 19.243], [-8.119, -4.95, 19.269], [-7.201, -8.793, 19.253], [-6.647, -0.397, 20.631], [-3.8, -11.902, 20.593], [-5.627, -4.22, 20.626], [-4.723, -8.057, 20.618], [-4.195, -1.769, 21.318], [-9.039, -13.327, 21.262], [-3.186, -5.666, 21.292], [-9.98, -9.496, 21.263], [-1.59, -3.189, 21.4], [-6.474, -14.713, 21.378], [-8.33, -7.07, 21.366], [-7.437, -10.896, 21.353]]}}, {"contact_face": "(100)", "contact_strains_percent": [6.3, -1.0], "area_angstrom2": 88.8, "formula": "Si108Te20Zr30", "electron_barrier_eV": 0.31, "hole_barrier_eV": 0.81, "interface_energy_J_per_m2": 0.61, "k_mesh": [4, 2, 1], "largest_force_eV_per_angstrom": 0.059, "relaxation_settled": true, "thickest_mixed_layer_angstrom": 1.0, "contact_atoms": 50, "contact_atoms_over_3.6_angstrom_from_the_semiconductors": 24, "structure_from_the_learned_potential": {"lattice_angstrom": [[7.693, 0.0, 0.0], [0.0, 11.539, 0.0], [1.918, -2.663, 38.114]], "species": ["Te", "Te", "Zr", "Zr", "Te", "Te", "Zr", "Zr", "Te", "Te", "Zr", "Zr", "Zr", "Zr", "Si", "Si", "Si", "Si", "Si", "Si", "Zr", "Si", "Si", "Si", "Si", "Si", "Si", "Si", "Si", "Si", "Si", "Si", "Si", "Si", "Si", "Si", "Si", "Si", "Si", "Si", "Si", "Si", "Si", "Si", "Si", "Si", "Si", "Si", "Si", "Si", "Si", "Si", "Si", "Si", "Si", "Si", "Si", "Si", "Si", "Si", "Si", "Si", "Si", "Si", "Si", "Si", "Si", "Si", "Si", "Si", "Si", "Si", "Si", "Si", "Si", "Si", "Si", "Si", "Si", "Si", "Si", "Si", "Si", "Si", "Si", "Si", "Si", "Si", "Si", "Si", "Si", "Si", "Si", "Si", "Si", "Si", "Si", "Si", "Si", "Si", "Si", "Si", "Si", "Si", "Si", "Si", "Si", "Si", "Si", "Si", "Si", "Si", "Si", "Si", "Si", "Si", "Si", "Zr", "Si", "Si", "Si", "Si", "Si", "Si", "Zr", "Zr", "Zr", "Zr", "Te", "Te", "Zr", "Zr", "Te", "Te", "Zr", "Zr", "Te", "Te", "Zr", "Zr", "Te", "Te", "Zr", "Zr", "Zr", "Zr", "Te", "Te", "Te", "Te", "Zr", "Zr", "Zr", "Zr", "Te", "Te", "Zr", "Zr"], "cartesian_positions_angstrom": [[5.777, 9.765, -16.022], [1.928, 9.806, -16.023], [0.032, 3.642, -14.566], [3.829, 3.642, -14.564], [7.69, 6.547, -14.52], [3.865, 6.548, -14.52], [7.676, 11.337, -14.497], [3.88, 11.337, -14.499], [1.928, 1.692, -13.482], [5.775, 1.748, -13.477], [1.931, 8.572, -13.439], [5.778, 8.583, -13.402], [1.932, 5.683, -12.342], [5.778, 5.685, -12.327], [3.738, 10.104, -12.237], [0.121, 10.102, -12.232], [3.848, 3.775, -11.704], [0.015, 3.775, -11.704], [3.854, 7.701, -11.533], [0.014, 7.699, -11.531], [5.775, 11.436, -11.159], [3.89, 1.854, -10.324], [7.66, 1.855, -10.325], [3.834, 5.638, -10.241], [0.02, 5.636, -10.24], [3.836, 9.478, -10.008], [0.016, 9.475, -10.004], [1.929, 1.862, -8.977], [5.777, 1.977, -8.888], [5.772, 5.768, -8.894], [1.926, 5.751, -8.854], [5.772, 9.668, -8.723], [1.927, 9.651, -8.712], [1.926, 3.774, -7.556], [5.771, 3.859, -7.493], [5.771, 7.676, -7.486], [5.773, 0.091, -7.453], [1.925, 7.676, -7.464], [1.926, 0.06, -7.457], [3.845, 0.015, -6.107], [3.833, 3.847, -6.147], [3.849, 7.677, -6.116], [0.006, 0.015, -6.107], [0.017, 3.847, -6.148], [-0.0, 7.677, -6.116], [3.846, 1.923, -4.76], [3.846, 5.77, -4.76], [3.846, 9.616, -4.76], [0.0, 1.923, -4.76], [0.0, 5.77, -4.76], [0.0, 9.616, -4.76], [5.77, 9.616, -3.4], [5.77, 1.923, -3.4], [5.77, 5.77, -3.4], [1.923, 9.616, -3.4], [1.923, 1.923, -3.4], [1.923, 5.77, -3.4], [5.77, 11.539, -2.04], [5.77, 3.846, -2.04], [5.77, 7.693, -2.04], [1.923, 11.539, -2.04], [1.923, 3.846, -2.04], [1.923, 7.693, -2.04], [0.0, 7.693, -0.68], [0.0, 0.0, -0.68], [0.0, 3.846, -0.68], [3.846, 7.693, -0.68], [3.846, 0.0, -0.68], [3.846, 3.846, -0.68], [0.0, 9.616, 0.68], [0.0, 1.923, 0.68], [0.0, 5.77, 0.68], [3.846, 9.616, 0.68], [3.846, 1.923, 0.68], [3.846, 5.77, 0.68], [1.923, 5.77, 2.04], [1.923, 9.616, 2.04], [1.923, 1.923, 2.04], [5.77, 5.77, 2.04], [5.77, 9.616, 2.04], [5.77, 1.923, 2.04], [1.923, 7.693, 3.4], [1.923, 11.539, 3.4], [1.923, 3.846, 3.4], [5.77, 7.693, 3.4], [5.77, 11.539, 3.4], [5.77, 3.846, 3.4], [3.846, 3.846, 4.76], [3.846, 7.693, 4.76], [3.846, 0.0, 4.76], [0.0, 3.846, 4.76], [0.0, 7.693, 4.76], [0.0, 0.0, 4.76], [3.84, 5.754, 6.107], [3.846, 9.634, 6.116], [3.829, 1.922, 6.147], [7.696, 5.754, 6.107], [7.691, 9.633, 6.117], [7.706, 1.922, 6.147], [1.921, 5.704, 7.458], [1.922, 9.632, 7.465], [5.768, 5.676, 7.453], [5.768, 9.635, 7.485], [5.767, 1.908, 7.489], [1.92, 1.998, 7.554], [1.924, 7.655, 8.706], [5.77, 7.64, 8.718], [1.919, 0.022, 8.852], [5.765, 11.544, 8.895], [5.766, 3.789, 8.884], [1.919, 3.905, 8.983], [0.015, 7.832, 9.997], [3.832, 7.832, 9.999], [0.011, 0.133, 10.239], [3.825, 0.133, 10.239], [3.882, 3.914, 10.325], [7.645, 3.913, 10.324], [5.765, 5.878, 11.157], [-0.001, 9.606, 11.528], [3.841, 9.606, 11.529], [3.833, 1.994, 11.707], [0.0, 1.993, 11.707], [0.11, 7.214, 12.234], [3.728, 7.214, 12.236], [5.765, 0.08, 12.326], [1.919, 0.081, 12.339], [5.769, 8.727, 13.405], [1.92, 8.742, 13.444], [5.768, 4.03, 13.479], [1.922, 4.09, 13.479], [7.668, 5.98, 14.5], [3.87, 5.98, 14.5], [3.854, 10.768, 14.519], [7.678, 10.768, 14.519], [3.819, 2.133, 14.558], [0.026, 2.132, 14.558], [1.921, 7.507, 16.028], [5.766, 7.55, 16.027], [5.77, 4.471, 16.504], [1.922, 4.449, 16.503], [5.766, 1.467, 16.876], [1.92, 1.456, 16.895], [7.682, 6.564, 17.969], [3.854, 6.564, 17.971], [7.687, 2.958, 18.527], [3.849, 2.962, 18.522], [0.001, 9.656, 18.584], [3.849, 9.653, 18.595], [5.768, 4.993, 19.533], [1.92, 4.997, 19.521], [5.775, 0.15, 19.591], [1.921, 0.147, 19.595], [5.782, 8.082, 20.151], [1.918, 8.081, 20.148], [7.692, 1.647, 21.24], [3.846, 1.658, 21.222], [3.85, 10.2, 21.612], [0.003, 10.179, 21.612]]}, "structure_relaxed_in_r2scan": {"lattice_angstrom": [[7.693, 0.0, 0.0], [0.0, 11.539, 0.0], [1.915, -2.703, 38.123]], "species": ["Te", "Te", "Zr", "Zr", "Te", "Te", "Zr", "Zr", "Te", "Te", "Zr", "Zr", "Zr", "Zr", "Si", "Si", "Si", "Si", "Si", "Si", "Zr", "Si", "Si", "Si", "Si", "Si", "Si", "Si", "Si", "Si", "Si", "Si", "Si", "Si", "Si", "Si", "Si", "Si", "Si", "Si", "Si", "Si", "Si", "Si", "Si", "Si", "Si", "Si", "Si", "Si", "Si", "Si", "Si", "Si", "Si", "Si", "Si", "Si", "Si", "Si", "Si", "Si", "Si", "Si", "Si", "Si", "Si", "Si", "Si", "Si", "Si", "Si", "Si", "Si", "Si", "Si", "Si", "Si", "Si", "Si", "Si", "Si", "Si", "Si", "Si", "Si", "Si", "Si", "Si", "Si", "Si", "Si", "Si", "Si", "Si", "Si", "Si", "Si", "Si", "Si", "Si", "Si", "Si", "Si", "Si", "Si", "Si", "Si", "Si", "Si", "Si", "Si", "Si", "Si", "Si", "Si", "Si", "Zr", "Si", "Si", "Si", "Si", "Si", "Si", "Zr", "Zr", "Zr", "Zr", "Te", "Te", "Zr", "Zr", "Te", "Te", "Zr", "Zr", "Te", "Te", "Zr", "Zr", "Te", "Te", "Zr", "Zr", "Zr", "Zr", "Te", "Te", "Te", "Te", "Zr", "Zr", "Zr", "Zr", "Te", "Te", "Zr", "Zr"], "cartesian_positions_angstrom": [[5.772, 9.768, -16.041], [1.931, 9.826, -16.04], [0.041, 3.624, -14.588], [3.816, 3.621, -14.594], [7.678, 6.536, -14.527], [3.869, 6.536, -14.527], [7.657, 11.321, -14.479], [3.89, 11.325, -14.475], [1.927, 1.683, -13.528], [5.775, 1.754, -13.479], [1.926, 8.519, -13.457], [5.775, 8.56, -13.394], [1.93, 5.6, -12.341], [5.772, 5.594, -12.323], [3.714, 10.066, -12.246], [0.141, 10.067, -12.246], [3.841, 3.705, -11.7], [0.014, 3.707, -11.701], [3.849, 7.679, -11.569], [0.006, 7.68, -11.569], [5.775, 11.426, -11.239], [3.893, 1.785, -10.325], [7.654, 1.786, -10.325], [3.838, 5.594, -10.267], [0.015, 5.596, -10.269], [3.847, 9.436, -10.013], [0.004, 9.436, -10.012], [1.927, 1.856, -8.989], [5.773, 2.001, -8.889], [5.773, 5.77, -8.901], [1.926, 5.75, -8.877], [5.772, 9.679, -8.713], [1.926, 9.664, -8.727], [1.925, 3.772, -7.571], [5.772, 3.87, -7.481], [5.771, 7.681, -7.484], [5.771, 0.111, -7.452], [1.925, 7.682, -7.482], [1.925, 0.066, -7.456], [3.845, 0.015, -6.107], [3.827, 3.854, -6.148], [3.845, 7.674, -6.119], [0.004, 0.014, -6.107], [0.023, 3.854, -6.148], [0.004, 7.674, -6.119], [3.846, 1.923, -4.76], [3.846, 5.77, -4.76], [3.846, 9.616, -4.76], [0.0, 1.923, -4.76], [0.0, 5.77, -4.76], [0.0, 9.616, -4.76], [5.77, 9.616, -3.4], [5.77, 1.923, -3.4], [5.77, 5.77, -3.4], [1.923, 9.616, -3.4], [1.923, 1.923, -3.4], [1.923, 5.77, -3.4], [5.77, 11.539, -2.04], [5.77, 3.846, -2.04], [5.77, 7.693, -2.04], [1.923, 11.539, -2.04], [1.923, 3.846, -2.04], [1.923, 7.693, -2.04], [0.0, 7.693, -0.68], [0.0, 0.0, -0.68], [0.0, 3.846, -0.68], [3.846, 7.693, -0.68], [3.846, 0.0, -0.68], [3.846, 3.846, -0.68], [0.0, 9.616, 0.68], [0.0, 1.923, 0.68], [0.0, 5.77, 0.68], [3.846, 9.616, 0.68], [3.846, 1.923, 0.68], [3.846, 5.77, 0.68], [1.923, 5.77, 2.04], [1.923, 9.616, 2.04], [1.923, 1.923, 2.04], [5.77, 5.77, 2.04], [5.77, 9.616, 2.04], [5.77, 1.923, 2.04], [1.923, 7.693, 3.4], [1.923, 11.539, 3.4], [1.923, 3.846, 3.4], [5.77, 7.693, 3.4], [5.77, 11.539, 3.4], [5.77, 3.846, 3.4], [3.846, 3.846, 4.76], [3.846, 7.693, 4.76], [3.846, 0.0, 4.76], [0.0, 3.846, 4.76], [0.0, 7.693, 4.76], [0.0, 0.0, 4.76], [3.843, 5.756, 6.107], [3.843, 9.635, 6.119], [3.824, 1.915, 6.148], [7.695, 5.755, 6.107], [7.695, 9.635, 6.119], [7.713, 1.916, 6.147], [1.922, 5.706, 7.455], [1.922, 9.63, 7.481], [5.769, 5.661, 7.451], [5.769, 9.632, 7.483], [5.768, 1.904, 7.48], [1.922, 2.001, 7.57], [1.922, 7.647, 8.726], [5.768, 7.633, 8.712], [1.922, 0.023, 8.875], [5.768, 11.543, 8.899], [5.767, 3.772, 8.888], [1.921, 3.917, 8.989], [0.0, 7.878, 10.012], [3.844, 7.877, 10.011], [0.01, 0.182, 10.265], [3.833, 0.18, 10.267], [3.888, 3.99, 10.324], [7.647, 3.991, 10.323], [5.766, 5.892, 11.238], [-0.0, 9.636, 11.566], [3.843, 9.635, 11.566], [3.835, 2.07, 11.7], [0.007, 2.072, 11.699], [0.135, 7.251, 12.246], [3.708, 7.251, 12.246], [5.77, 0.182, 12.322], [1.919, 0.178, 12.338], [5.766, 8.758, 13.393], [1.923, 8.8, 13.455], [5.767, 4.027, 13.48], [1.922, 4.098, 13.528], [7.651, 5.996, 14.476], [3.886, 6.0, 14.48], [3.864, 10.784, 14.526], [7.672, 10.783, 14.525], [3.808, 2.156, 14.587], [0.034, 2.16, 14.593], [1.918, 7.498, 16.039], [5.77, 7.556, 16.042], [5.772, 4.474, 16.501], [1.918, 4.447, 16.517], [5.767, 1.488, 16.868], [1.922, 1.471, 16.887], [7.685, 6.559, 18.001], [3.849, 6.561, 17.995], [7.686, 2.906, 18.554], [3.849, 2.916, 18.547], [-0.001, 9.673, 18.582], [3.841, 9.667, 18.582], [5.765, 4.953, 19.54], [1.922, 4.958, 19.541], [5.771, 0.179, 19.569], [1.916, 0.17, 19.576], [5.773, 8.067, 20.123], [1.913, 8.065, 20.129], [7.69, 1.596, 21.254], [3.842, 1.613, 21.236], [3.846, 10.177, 21.607], [-0.007, 10.149, 21.622]]}}, {"contact_face": "(110)", "contact_strains_percent": [5.1, -5.6], "area_angstrom2": 88.8, "formula": "Si97Te24Zr33", "electron_barrier_eV": 0.24, "hole_barrier_eV": 0.88, "interface_energy_J_per_m2": 0.75, "rough_electron_barriers_at_the_semiconductors_upper_and_lower_faces_from_the_field_in_its_middle_eV": [0.09, 0.4], "depth_of_the_deepest_atom_whose_bonding_differs_from_the_bulks_angstrom": 4.0, "k_mesh": [4, 2, 1], "largest_force_eV_per_angstrom": 0.098, "relaxation_settled": true, "thickest_mixed_layer_angstrom": 0.8, "contact_atoms": 57, "contact_atoms_over_3.6_angstrom_from_the_semiconductors": 33, "structure_from_the_learned_potential": {"lattice_angstrom": [[-7.693, 0.0, 0.0], [-3.846, -11.539, 0.0], [3.839, 2.635, 37.469]], "species": ["Te", "Te", "Te", "Te", "Te", "Te", "Zr", "Zr", "Zr", "Zr", "Si", "Zr", "Si", "Zr", "Zr", "Zr", "Zr", "Si", "Si", "Si", "Si", "Si", "Si", "Si", "Si", "Si", "Si", "Si", "Si", "Si", "Si", "Si", "Si", "Si", "Si", "Si", "Si", "Si", "Si", "Si", "Si", "Si", "Si", "Si", "Si", "Si", "Si", "Si", "Si", "Si", "Si", "Si", "Si", "Si", "Si", "Si", "Si", "Si", "Si", "Si", "Si", "Si", "Si", "Si", "Si", "Si", "Si", "Si", "Si", "Si", "Si", "Si", "Si", "Si", "Si", "Si", "Si", "Si", "Si", "Si", "Si", "Si", "Si", "Si", "Si", "Si", "Si", "Si", "Si", "Si", "Si", "Si", "Si", "Si", "Si", "Si", "Si", "Si", "Si", "Si", "Si", "Si", "Si", "Si", "Si", "Si", "Si", "Si", "Si", "Si", "Si", "Zr", "Zr", "Zr", "Zr", "Zr", "Zr", "Si", "Zr", "Zr", "Zr", "Te", "Te", "Te", "Te", "Te", "Te", "Te", "Te", "Te", "Zr", "Zr", "Zr", "Te", "Te", "Te", "Zr", "Zr", "Zr", "Zr", "Zr", "Zr", "Zr", "Zr", "Zr", "Te", "Te", "Te", "Zr", "Zr", "Zr", "Te", "Te", "Te"], "cartesian_positions_angstrom": [[-10.185, -11.131, -13.837], [-1.946, -4.475, -13.511], [-7.855, -8.356, -13.437], [-2.854, -0.612, -13.365], [-4.404, -7.054, -13.404], [-5.403, -3.279, -13.366], [-5.0, -9.862, -13.346], [-7.018, -5.571, -13.04], [-7.967, -2.007, -12.988], [-9.831, -7.101, -11.6], [-6.786, -0.276, -11.338], [-8.445, -10.34, -11.383], [-3.417, -9.492, -10.979], [-5.634, -7.833, -10.8], [-1.925, -3.773, -10.702], [-5.819, -3.761, -10.605], [-5.614, -11.412, -10.579], [-7.639, -5.81, -10.36], [-3.977, -1.648, -10.345], [-3.875, -5.683, -10.145], [-7.776, -1.963, -10.018], [-7.099, -9.565, -9.166], [-9.58, -5.869, -8.855], [-9.556, -9.638, -8.84], [-4.487, -9.58, -8.823], [-5.797, -5.83, -8.749], [-5.708, -1.846, -8.709], [-2.191, -1.864, -8.7], [-5.746, -7.867, -7.592], [-5.815, -11.348, -7.574], [-1.92, -3.874, -7.509], [-9.575, -7.732, -7.448], [-5.765, -3.852, -7.445], [-9.664, -11.487, -7.391], [-7.648, -7.708, -6.127], [-7.699, -3.843, -6.125], [-3.843, -7.682, -6.131], [-3.829, -3.863, -6.121], [-3.857, 0.018, -6.118], [-0.073, 0.005, -6.112], [-7.693, -5.77, -4.76], [-7.693, -1.923, -4.76], [-3.846, -5.77, -4.76], [-3.846, -1.923, -4.76], [-7.693, -9.616, -4.76], [-3.846, -9.616, -4.76], [-5.77, -9.616, -3.4], [-5.77, -5.77, -3.4], [-9.616, -9.616, -3.4], [-1.923, -5.77, -3.4], [-1.923, -1.923, -3.4], [-5.77, -1.923, -3.4], [-5.77, -7.693, -2.04], [-5.77, -3.846, -2.04], [-9.616, -7.693, -2.04], [-1.923, -3.846, -2.04], [-1.923, 0.0, -2.04], [-5.77, 0.0, -2.04], [0.0, 0.0, -0.68], [-3.846, -7.693, -0.68], [-3.846, 0.0, -0.68], [-7.693, -7.693, -0.68], [-7.693, -3.846, -0.68], [-3.846, -3.846, -0.68], [-3.846, -9.616, 0.68], [-3.846, -5.77, 0.68], [-7.693, -9.616, 0.68], [-7.693, -5.77, 0.68], [-7.693, -1.923, 0.68], [-3.846, -1.923, 0.68], [-5.77, -1.923, 2.04], [-9.616, -9.616, 2.04], [-1.923, -1.923, 2.04], [-5.77, -9.616, 2.04], [-5.77, -5.77, 2.04], [-1.923, -5.77, 2.04], [-5.77, 0.0, 3.4], [-9.616, -7.693, 3.4], [-1.923, 0.0, 3.4], [-5.77, -7.693, 3.4], [-5.77, -3.846, 3.4], [-1.923, -3.846, 3.4], [-3.846, -3.846, 4.76], [-3.846, 0.0, 4.76], [-7.693, -3.846, 4.76], [0.0, 0.0, 4.76], [-3.846, -7.693, 4.76], [-7.693, -7.693, 4.76], [-3.855, -1.933, 6.092], [-7.678, -9.62, 6.104], [-7.661, -1.884, 6.181], [-3.797, -9.649, 6.126], [-3.882, -5.772, 6.118], [-7.734, -5.758, 6.112], [-5.743, -9.716, 7.413], [-5.818, -5.795, 7.447], [-1.963, -1.886, 7.445], [-1.966, -5.748, 7.473], [-9.566, -9.763, 7.522], [-5.696, -1.806, 7.564], [-9.442, -7.744, 8.682], [-5.9, -7.798, 8.7], [-5.792, -3.808, 8.743], [-1.999, -3.784, 8.79], [-2.306, -0.024, 8.826], [-4.829, -0.014, 8.973], [-3.879, -7.649, 10.05], [-7.746, -3.929, 10.153], [-7.656, -7.984, 10.296], [-3.966, -3.839, 10.338], [-0.412, -0.092, 10.527], [-9.902, -9.689, 10.569], [-5.822, -5.851, 10.582], [-2.001, -5.851, 10.701], [-5.951, -1.854, 10.85], [-1.849, -2.294, 11.285], [-7.106, -10.846, 11.281], [-4.837, -9.464, 11.248], [-3.797, -7.649, 12.954], [-4.741, -4.089, 13.068], [-10.754, -11.301, 13.155], [-3.928, -1.311, 13.269], [-7.458, -2.56, 13.308], [-6.37, -6.371, 13.31], [-8.95, -9.076, 13.338], [-2.126, -5.237, 13.492], [-5.508, -10.007, 13.734], [-4.279, -7.818, 16.163], [-5.534, -4.036, 16.133], [-6.879, -0.156, 16.184], [-9.367, -9.157, 16.239], [-2.894, -5.301, 16.247], [-4.22, -1.472, 16.261], [-6.802, -10.497, 16.925], [-8.042, -6.66, 16.927], [-1.648, -2.77, 16.9], [-4.253, -9.922, 18.276], [-5.502, -6.104, 18.278], [-6.793, -2.26, 18.282], [-9.128, -11.206, 18.706], [-2.687, -7.372, 18.685], [-3.993, -3.499, 18.69], [-7.56, -8.669, 19.104], [-8.883, -4.75, 19.093], [-2.468, -0.923, 19.11], [-5.013, -8.089, 20.451], [-6.33, -4.25, 20.475], [-7.622, -0.364, 20.473], [-10.143, -9.406, 21.172], [-3.751, -5.567, 21.083], [-5.091, -1.726, 21.142], [-7.541, -10.752, 21.242], [-8.774, -6.868, 21.172], [-2.45, -2.988, 21.248]]}, "structure_relaxed_in_r2scan": {"lattice_angstrom": [[-7.693, 0.0, 0.0], [-3.846, -11.539, 0.0], [3.795, 2.592, 37.522]], "species": ["Te", "Te", "Te", "Te", "Te", "Te", "Zr", "Zr", "Zr", "Zr", "Si", "Zr", "Si", "Zr", "Zr", "Zr", "Zr", "Si", "Si", "Si", "Si", "Si", "Si", "Si", "Si", "Si", "Si", "Si", "Si", "Si", "Si", "Si", "Si", "Si", "Si", "Si", "Si", "Si", "Si", "Si", "Si", "Si", "Si", "Si", "Si", "Si", "Si", "Si", "Si", "Si", "Si", "Si", "Si", "Si", "Si", "Si", "Si", "Si", "Si", "Si", "Si", "Si", "Si", "Si", "Si", "Si", "Si", "Si", "Si", "Si", "Si", "Si", "Si", "Si", "Si", "Si", "Si", "Si", "Si", "Si", "Si", "Si", "Si", "Si", "Si", "Si", "Si", "Si", "Si", "Si", "Si", "Si", "Si", "Si", "Si", "Si", "Si", "Si", "Si", "Si", "Si", "Si", "Si", "Si", "Si", "Si", "Si", "Si", "Si", "Si", "Si", "Zr", "Zr", "Zr", "Zr", "Zr", "Zr", "Si", "Zr", "Zr", "Zr", "Te", "Te", "Te", "Te", "Te", "Te", "Te", "Te", "Te", "Zr", "Zr", "Zr", "Te", "Te", "Te", "Zr", "Zr", "Zr", "Zr", "Zr", "Zr", "Zr", "Zr", "Zr", "Te", "Te", "Te", "Zr", "Zr", "Zr", "Te", "Te", "Te"], "cartesian_positions_angstrom": [[-10.342, -11.139, -13.825], [-2.011, -4.461, -13.488], [-8.086, -8.401, -13.594], [-2.947, -0.62, -13.395], [-4.508, -7.048, -13.356], [-5.502, -3.362, -13.399], [-5.205, -9.79, -13.371], [-7.112, -5.686, -13.057], [-8.035, -1.999, -12.986], [-9.812, -7.018, -11.624], [-6.764, -0.24, -11.312], [-8.448, -10.31, -11.41], [-3.374, -9.438, -10.997], [-5.57, -7.82, -10.652], [-1.963, -3.7, -10.675], [-5.805, -3.791, -10.609], [-5.594, -11.397, -10.53], [-7.652, -5.789, -10.446], [-3.989, -1.58, -10.355], [-3.842, -5.675, -10.095], [-7.753, -1.99, -10.123], [-7.1, -9.568, -9.126], [-9.525, -5.901, -8.866], [-9.559, -9.632, -8.818], [-4.384, -9.598, -8.835], [-5.791, -5.822, -8.721], [-5.698, -1.82, -8.742], [-2.246, -1.833, -8.674], [-5.777, -7.91, -7.604], [-5.818, -11.297, -7.599], [-1.92, -3.865, -7.531], [-9.584, -7.724, -7.412], [-5.756, -3.841, -7.452], [-9.675, -11.499, -7.367], [-7.643, -7.696, -6.117], [-7.703, -3.838, -6.134], [-3.883, -7.686, -6.136], [-3.823, -3.864, -6.128], [-3.844, 0.001, -6.122], [-0.1, 0.004, -6.111], [-7.693, -5.77, -4.76], [-7.693, -1.923, -4.76], [-3.846, -5.77, -4.76], [-3.846, -1.923, -4.76], [-7.693, -9.616, -4.76], [-3.846, -9.616, -4.76], [-5.77, -9.616, -3.4], [-5.77, -5.77, -3.4], [-9.616, -9.616, -3.4], [-1.923, -5.77, -3.4], [-1.923, -1.923, -3.4], [-5.77, -1.923, -3.4], [-5.77, -7.693, -2.04], [-5.77, -3.846, -2.04], [-9.616, -7.693, -2.04], [-1.923, -3.846, -2.04], [-1.923, 0.0, -2.04], [-5.77, 0.0, -2.04], [0.0, 0.0, -0.68], [-3.846, -7.693, -0.68], [-3.846, 0.0, -0.68], [-7.693, -7.693, -0.68], [-7.693, -3.846, -0.68], [-3.846, -3.846, -0.68], [-3.846, -9.616, 0.68], [-3.846, -5.77, 0.68], [-7.693, -9.616, 0.68], [-7.693, -5.77, 0.68], [-7.693, -1.923, 0.68], [-3.846, -1.923, 0.68], [-5.77, -1.923, 2.04], [-9.616, -9.616, 2.04], [-1.923, -1.923, 2.04], [-5.77, -9.616, 2.04], [-5.77, -5.77, 2.04], [-1.923, -5.77, 2.04], [-5.77, 0.0, 3.4], [-9.616, -7.693, 3.4], [-1.923, 0.0, 3.4], [-5.77, -7.693, 3.4], [-5.77, -3.846, 3.4], [-1.923, -3.846, 3.4], [-3.846, -3.846, 4.76], [-3.846, 0.0, 4.76], [-7.693, -3.846, 4.76], [0.0, 0.0, 4.76], [-3.846, -7.693, 4.76], [-7.693, -7.693, 4.76], [-3.867, -1.934, 6.096], [-7.66, -9.612, 6.118], [-7.659, -1.885, 6.186], [-3.786, -9.646, 6.13], [-3.886, -5.774, 6.11], [-7.717, -5.758, 6.109], [-5.72, -9.714, 7.436], [-5.81, -5.805, 7.455], [-1.973, -1.885, 7.447], [-1.963, -5.745, 7.441], [-9.553, -9.742, 7.523], [-5.694, -1.782, 7.574], [-9.508, -7.704, 8.689], [-5.878, -7.802, 8.753], [-5.779, -3.813, 8.732], [-1.982, -3.801, 8.766], [-2.32, -0.016, 8.857], [-4.814, 0.033, 8.985], [-3.903, -7.582, 10.164], [-7.751, -3.876, 10.177], [-7.692, -7.933, 10.267], [-3.95, -3.821, 10.408], [-0.22, -0.041, 10.322], [-9.897, -9.638, 10.562], [-5.853, -5.781, 10.612], [-2.018, -5.798, 10.739], [-5.883, -1.859, 10.786], [-1.874, -2.123, 11.06], [-7.166, -10.734, 11.316], [-4.824, -9.516, 11.187], [-3.793, -7.637, 12.962], [-4.653, -4.004, 13.072], [-10.818, -11.321, 13.1], [-3.854, -1.268, 13.242], [-7.493, -2.536, 13.196], [-6.338, -6.267, 13.347], [-8.969, -9.124, 13.368], [-2.099, -5.312, 13.537], [-5.521, -9.918, 13.709], [-4.346, -7.837, 16.227], [-5.599, -4.045, 16.151], [-6.924, -0.179, 16.165], [-9.4, -9.158, 16.248], [-2.938, -5.331, 16.238], [-4.246, -1.518, 16.21], [-6.869, -10.534, 16.914], [-8.088, -6.682, 16.934], [-1.703, -2.802, 16.884], [-4.344, -9.995, 18.299], [-5.599, -6.12, 18.332], [-6.918, -2.27, 18.328], [-9.178, -11.242, 18.699], [-2.708, -7.421, 18.718], [-4.053, -3.485, 18.684], [-7.545, -8.68, 19.104], [-8.857, -4.763, 19.079], [-2.45, -0.931, 19.086], [-5.032, -8.123, 20.47], [-6.358, -4.245, 20.511], [-7.654, -0.377, 20.523], [-10.196, -9.432, 21.216], [-3.784, -5.605, 21.103], [-5.143, -1.737, 21.218], [-7.575, -10.785, 21.222], [-8.795, -6.898, 21.204], [-2.484, -3.021, 21.222]]}}, {"contact_face": "(110)", "contact_strains_percent": [0.2, -1.0], "area_angstrom2": 118.4, "formula": "Si130Te32Zr46", "electron_barrier_eV": 0.41, "hole_barrier_eV": 0.71, "interface_energy_J_per_m2": 0.91, "rough_electron_barriers_at_the_semiconductors_upper_and_lower_faces_from_the_field_in_its_middle_eV": [0.28, 0.54], "depth_of_the_deepest_atom_whose_bonding_differs_from_the_bulks_angstrom": 4.2, "k_mesh": [4, 2, 1], "largest_force_eV_per_angstrom": 0.111, "relaxation_settled": true, "thickest_mixed_layer_angstrom": 1.2, "contact_atoms": 78, "contact_atoms_over_3.6_angstrom_from_the_semiconductors": 51, "structure_from_the_learned_potential": {"lattice_angstrom": [[7.693, 0.0, 0.0], [0.0, 15.386, 0.0], [-3.886, -0.508, 38.321]], "species": ["Te", "Te", "Te", "Te", "Zr", "Zr", "Zr", "Zr", "Te", "Te", "Te", "Te", "Zr", "Zr", "Zr", "Zr", "Zr", "Zr", "Zr", "Zr", "Zr", "Zr", "Zr", "Zr", "Si", "Si", "Si", "Si", "Si", "Si", "Si", "Si", "Si", "Si", "Si", "Si", "Si", "Zr", "Si", "Si", "Si", "Si", "Si", "Si", "Si", "Si", "Si", "Si", "Si", "Si", "Si", "Si", "Si", "Si", "Si", "Si", "Si", "Si", "Si", "Si", "Si", "Si", "Si", "Si", "Si", "Si", "Si", "Si", "Si", "Si", "Si", "Si", "Si", "Si", "Si", "Si", "Si", "Si", "Si", "Si", "Si", "Si", "Si", "Si", "Si", "Si", "Si", "Si", "Si", "Si", "Si", "Si", "Si", "Si", "Si", "Si", "Si", "Si", "Si", "Si", "Si", "Si", "Si", "Si", "Si", "Si", "Si", "Si", "Si", "Si", "Si", "Si", "Si", "Si", "Si", "Si", "Si", "Si", "Si", "Si", "Si", "Si", "Si", "Si", "Si", "Si", "Si", "Si", "Si", "Si", "Si", "Si", "Si", "Si", "Si", "Si", "Si", "Si", "Si", "Si", "Si", "Si", "Si", "Si", "Si", "Si", "Si", "Zr", "Si", "Si", "Si", "Si", "Si", "Si", "Si", "Zr", "Si", "Zr", "Zr", "Zr", "Te", "Te", "Zr", "Zr", "Zr", "Zr", "Te", "Te", "Te", "Te", "Te", "Te", "Te", "Te", "Te", "Te", "Zr", "Zr", "Zr", "Zr", "Te", "Te", "Te", "Te", "Zr", "Zr", "Zr", "Zr", "Zr", "Zr", "Zr", "Zr", "Zr", "Zr", "Zr", "Zr", "Te", "Te", "Te", "Te", "Zr", "Zr", "Zr", "Zr", "Te", "Te", "Te", "Te"], "cartesian_positions_angstrom": [[1.968, 15.261, -14.489], [5.825, 15.289, -14.412], [0.049, 7.584, -14.166], [3.915, 7.601, -14.134], [0.027, 2.149, -14.525], [3.913, 2.144, -14.522], [1.988, 9.767, -14.118], [5.829, 9.764, -14.102], [0.061, 11.812, -13.28], [3.924, 11.797, -13.26], [1.97, 4.289, -13.728], [5.813, 4.268, -13.595], [0.052, 14.6, -12.216], [3.899, 14.635, -12.248], [5.827, 6.676, -11.959], [1.979, 6.746, -12.058], [1.961, 1.751, -12.163], [5.819, 1.769, -12.046], [7.695, 9.152, -11.534], [4.022, 9.204, -11.478], [1.994, 11.656, -11.002], [5.85, 11.747, -10.952], [0.182, 4.143, -11.358], [3.76, 4.164, -11.356], [7.774, 6.755, -10.068], [3.879, 6.813, -10.073], [0.001, 1.399, -10.31], [3.923, 1.435, -10.323], [2.039, 8.715, -9.801], [0.044, 13.29, -9.799], [3.911, 13.282, -9.888], [5.812, 9.533, -9.147], [1.99, 5.405, -9.477], [5.815, 5.78, -9.104], [1.965, 2.74, -9.566], [0.283, 10.557, -9.261], [5.807, 1.844, -8.965], [1.978, 15.07, -9.886], [5.782, 13.355, -8.511], [2.047, 12.995, -8.314], [1.938, 8.424, -7.448], [5.794, 7.698, -7.606], [5.791, 3.847, -7.67], [1.943, 3.968, -7.554], [5.69, 11.32, -7.435], [5.792, 0.03, -7.44], [1.958, 15.232, -7.312], [3.786, 11.501, -6.076], [3.896, 0.001, -6.063], [3.885, 3.86, -6.203], [3.863, 7.741, -6.198], [-0.107, 11.511, -6.048], [-0.003, -0.007, -6.071], [-0.007, 3.862, -6.204], [0.015, 7.738, -6.198], [1.791, 10.906, -7.266], [3.846, 13.462, -4.76], [3.846, 1.923, -4.76], [3.846, 5.77, -4.76], [3.846, 9.616, -4.76], [0.0, 13.462, -4.76], [0.0, 1.923, -4.76], [0.0, 5.77, -4.76], [0.0, 9.616, -4.76], [5.77, 9.616, -3.4], [5.77, 13.462, -3.4], [5.77, 1.923, -3.4], [5.77, 5.77, -3.4], [1.923, 9.616, -3.4], [1.923, 13.462, -3.4], [1.923, 1.923, -3.4], [1.923, 5.77, -3.4], [5.77, 11.539, -2.04], [5.77, 15.386, -2.04], [5.77, 3.846, -2.04], [5.77, 7.693, -2.04], [1.923, 11.539, -2.04], [1.923, 15.386, -2.04], [1.923, 3.846, -2.04], [1.923, 7.693, -2.04], [0.0, 7.693, -0.68], [0.0, 11.539, -0.68], [0.0, 0.0, -0.68], [0.0, 3.846, -0.68], [3.846, 7.693, -0.68], [3.846, 11.539, -0.68], [3.846, 0.0, -0.68], [3.846, 3.846, -0.68], [0.0, 9.616, 0.68], [0.0, 13.462, 0.68], [0.0, 1.923, 0.68], [0.0, 5.77, 0.68], [3.846, 9.616, 0.68], [3.846, 13.462, 0.68], [3.846, 1.923, 0.68], [3.846, 5.77, 0.68], [1.923, 5.77, 2.04], [1.923, 9.616, 2.04], [1.923, 13.462, 2.04], [1.923, 1.923, 2.04], [5.77, 5.77, 2.04], [5.77, 9.616, 2.04], [5.77, 13.462, 2.04], [5.77, 1.923, 2.04], [1.923, 7.693, 3.4], [1.923, 11.539, 3.4], [1.923, 15.386, 3.4], [1.923, 3.846, 3.4], [5.77, 7.693, 3.4], [5.77, 11.539, 3.4], [5.77, 15.386, 3.4], [5.77, 3.846, 3.4], [3.846, 3.846, 4.76], [3.846, 7.693, 4.76], [3.846, 11.539, 4.76], [3.846, 0.0, 4.76], [0.0, 3.846, 4.76], [0.0, 7.693, 4.76], [0.0, 11.539, 4.76], [0.0, 0.0, 4.76], [3.855, 5.755, 6.058], [3.836, 9.613, 6.095], [3.85, 13.486, 6.216], [3.842, 1.921, 6.108], [7.69, 5.757, 6.056], [7.695, 9.618, 6.103], [7.688, 13.497, 6.262], [0.002, 1.917, 6.124], [1.925, 5.712, 7.337], [5.758, 9.607, 7.422], [1.926, 9.618, 7.453], [5.772, 5.691, 7.381], [5.753, 1.891, 7.462], [1.938, 1.902, 7.471], [1.952, 13.606, 7.694], [5.738, 13.562, 7.716], [5.761, 7.606, 8.685], [1.919, 7.591, 8.657], [1.922, 11.52, 8.883], [5.764, 11.446, 8.912], [5.784, 3.835, 8.801], [1.908, 3.862, 8.773], [5.812, 0.228, 9.136], [1.886, 0.244, 9.148], [3.811, 10.901, 10.084], [0.034, 10.982, 10.121], [3.706, 7.09, 10.07], [3.846, 13.782, 10.309], [3.844, 3.466, 10.167], [0.001, 3.395, 10.192], [3.86, 1.06, 10.442], [0.125, 7.071, 10.056], [-0.007, 0.962, 10.471], [5.771, 8.122, 10.974], [0.238, 8.936, 11.534], [5.767, 5.297, 11.346], [3.62, 8.918, 11.612], [1.915, 5.146, 11.368], [5.767, 10.917, 11.88], [1.925, 11.107, 11.944], [5.789, 13.799, 12.453], [1.915, 13.899, 12.486], [1.91, 8.338, 13.64], [7.649, 0.525, 13.265], [5.767, 8.305, 13.598], [3.901, 0.469, 13.267], [5.765, 2.677, 13.231], [1.939, 2.613, 13.239], [3.821, 5.98, 13.494], [0.014, 5.981, 13.49], [3.854, 10.693, 14.143], [-0.008, 10.691, 14.134], [3.856, 14.854, 16.047], [0.001, 14.842, 16.038], [5.774, 7.21, 16.422], [1.927, 7.199, 16.423], [5.777, 1.685, 16.028], [1.925, 1.68, 16.046], [0.015, 9.363, 16.633], [3.843, 9.361, 16.636], [5.774, 11.431, 17.343], [1.927, 11.438, 17.344], [0.002, 3.762, 16.864], [3.85, 3.762, 16.865], [5.777, 14.192, 18.21], [1.929, 14.199, 18.2], [0.003, 6.34, 18.435], [3.858, 6.342, 18.436], [0.009, 1.201, 18.618], [3.854, 1.203, 18.62], [1.931, 8.835, 19.041], [5.782, 8.834, 19.042], [5.777, 3.639, 19.098], [1.928, 3.64, 19.096], [0.006, 11.28, 19.516], [3.856, 11.277, 19.515], [5.779, 6.221, 20.67], [1.929, 6.223, 20.662], [0.013, 14.043, 20.42], [3.846, 14.042, 20.418], [5.775, 0.715, 21.17], [1.933, 0.72, 21.206], [0.009, 8.326, 21.491], [3.856, 8.327, 21.482], [0.006, 2.898, 21.194], [3.851, 2.903, 21.192], [1.93, 10.564, 21.609], [5.778, 10.564, 21.614]]}, "structure_relaxed_in_r2scan": {"lattice_angstrom": [[7.693, 0.0, 0.0], [0.0, 15.386, 0.0], [-3.879, -0.56, 38.298]], "species": ["Te", "Te", "Te", "Te", "Zr", "Zr", "Zr", "Zr", "Te", "Te", "Te", "Te", "Zr", "Zr", "Zr", "Zr", "Zr", "Zr", "Zr", "Zr", "Zr", "Zr", "Zr", "Zr", "Si", "Si", "Si", "Si", "Si", "Si", "Si", "Si", "Si", "Si", "Si", "Si", "Si", "Zr", "Si", "Si", "Si", "Si", "Si", "Si", "Si", "Si", "Si", "Si", "Si", "Si", "Si", "Si", "Si", "Si", "Si", "Si", "Si", "Si", "Si", "Si", "Si", "Si", "Si", "Si", "Si", "Si", "Si", "Si", "Si", "Si", "Si", "Si", "Si", "Si", "Si", "Si", "Si", "Si", "Si", "Si", "Si", "Si", "Si", "Si", "Si", "Si", "Si", "Si", "Si", "Si", "Si", "Si", "Si", "Si", "Si", "Si", "Si", "Si", "Si", "Si", "Si", "Si", "Si", "Si", "Si", "Si", "Si", "Si", "Si", "Si", "Si", "Si", "Si", "Si", "Si", "Si", "Si", "Si", "Si", "Si", "Si", "Si", "Si", "Si", "Si", "Si", "Si", "Si", "Si", "Si", "Si", "Si", "Si", "Si", "Si", "Si", "Si", "Si", "Si", "Si", "Si", "Si", "Si", "Si", "Si", "Si", "Si", "Zr", "Si", "Si", "Si", "Si", "Si", "Si", "Si", "Zr", "Si", "Zr", "Zr", "Zr", "Te", "Te", "Zr", "Zr", "Zr", "Zr", "Te", "Te", "Te", "Te", "Te", "Te", "Te", "Te", "Te", "Te", "Zr", "Zr", "Zr", "Zr", "Te", "Te", "Te", "Te", "Zr", "Zr", "Zr", "Zr", "Zr", "Zr", "Zr", "Zr", "Zr", "Zr", "Zr", "Zr", "Te", "Te", "Te", "Te", "Zr", "Zr", "Zr", "Zr", "Te", "Te", "Te", "Te"], "cartesian_positions_angstrom": [[1.962, 15.292, -14.496], [5.806, 15.317, -14.431], [0.028, 7.601, -14.139], [3.886, 7.608, -14.118], [0.026, 2.179, -14.517], [3.898, 2.183, -14.517], [1.961, 9.788, -14.051], [5.798, 9.787, -14.034], [0.043, 11.817, -13.166], [3.871, 11.795, -13.134], [1.966, 4.333, -13.719], [5.799, 4.289, -13.599], [0.043, 14.66, -12.264], [3.88, 14.667, -12.269], [5.78, 6.708, -11.965], [1.962, 6.78, -12.032], [1.963, 1.793, -12.17], [5.804, 1.772, -12.057], [7.626, 9.148, -11.497], [3.929, 9.214, -11.442], [1.916, 11.614, -10.742], [5.813, 11.737, -10.772], [0.169, 4.152, -11.369], [3.748, 4.171, -11.345], [7.728, 6.726, -10.107], [3.849, 6.831, -10.082], [-0.008, 1.429, -10.339], [3.921, 1.45, -10.331], [1.964, 8.731, -9.746], [-0.015, 13.428, -9.854], [3.873, 13.324, -9.883], [5.662, 9.32, -9.276], [1.936, 5.36, -9.471], [5.773, 5.795, -9.073], [1.96, 2.82, -9.578], [0.127, 10.392, -9.15], [5.803, 1.84, -8.972], [1.967, 15.129, -9.894], [5.762, 13.384, -8.494], [1.947, 13.114, -8.254], [1.952, 8.409, -7.4], [5.772, 7.678, -7.547], [5.773, 3.831, -7.661], [1.93, 3.968, -7.544], [5.77, 11.287, -7.494], [5.779, 0.045, -7.41], [1.932, 15.333, -7.298], [3.834, 11.481, -6.12], [3.872, 0.002, -6.053], [3.876, 3.86, -6.191], [3.854, 7.716, -6.166], [-0.023, 11.515, -6.099], [-0.011, -0.001, -6.053], [-0.02, 3.86, -6.192], [0.014, 7.732, -6.177], [1.869, 10.908, -7.374], [3.846, 13.462, -4.76], [3.846, 1.923, -4.76], [3.846, 5.77, -4.76], [3.846, 9.616, -4.76], [0.0, 13.462, -4.76], [0.0, 1.923, -4.76], [0.0, 5.77, -4.76], [0.0, 9.616, -4.76], [5.77, 9.616, -3.4], [5.77, 13.462, -3.4], [5.77, 1.923, -3.4], [5.77, 5.77, -3.4], [1.923, 9.616, -3.4], [1.923, 13.462, -3.4], [1.923, 1.923, -3.4], [1.923, 5.77, -3.4], [5.77, 11.539, -2.04], [5.77, 15.386, -2.04], [5.77, 3.846, -2.04], [5.77, 7.693, -2.04], [1.923, 11.539, -2.04], [1.923, 15.386, -2.04], [1.923, 3.846, -2.04], [1.923, 7.693, -2.04], [0.0, 7.693, -0.68], [0.0, 11.539, -0.68], [0.0, 0.0, -0.68], [0.0, 3.846, -0.68], [3.846, 7.693, -0.68], [3.846, 11.539, -0.68], [3.846, 0.0, -0.68], [3.846, 3.846, -0.68], [0.0, 9.616, 0.68], [0.0, 13.462, 0.68], [0.0, 1.923, 0.68], [0.0, 5.77, 0.68], [3.846, 9.616, 0.68], [3.846, 13.462, 0.68], [3.846, 1.923, 0.68], [3.846, 5.77, 0.68], [1.923, 5.77, 2.04], [1.923, 9.616, 2.04], [1.923, 13.462, 2.04], [1.923, 1.923, 2.04], [5.77, 5.77, 2.04], [5.77, 9.616, 2.04], [5.77, 13.462, 2.04], [5.77, 1.923, 2.04], [1.923, 7.693, 3.4], [1.923, 11.539, 3.4], [1.923, 15.386, 3.4], [1.923, 3.846, 3.4], [5.77, 7.693, 3.4], [5.77, 11.539, 3.4], [5.77, 15.386, 3.4], [5.77, 3.846, 3.4], [3.846, 3.846, 4.76], [3.846, 7.693, 4.76], [3.846, 11.539, 4.76], [3.846, 0.0, 4.76], [0.0, 3.846, 4.76], [0.0, 7.693, 4.76], [0.0, 11.539, 4.76], [0.0, 0.0, 4.76], [3.862, 5.758, 6.052], [3.828, 9.618, 6.089], [3.849, 13.486, 6.228], [3.842, 1.928, 6.11], [7.69, 5.759, 6.051], [7.689, 9.625, 6.104], [7.693, 13.49, 6.247], [0.003, 1.922, 6.13], [1.93, 5.713, 7.33], [5.745, 9.65, 7.422], [1.921, 9.618, 7.455], [5.777, 5.726, 7.395], [5.753, 1.917, 7.467], [1.938, 1.921, 7.481], [1.944, 13.595, 7.702], [5.755, 13.58, 7.703], [5.721, 7.659, 8.694], [1.9, 7.582, 8.673], [1.93, 11.492, 8.918], [5.758, 11.48, 8.934], [5.785, 3.861, 8.801], [1.909, 3.881, 8.79], [5.817, 0.234, 9.116], [1.889, 0.235, 9.131], [3.83, 10.841, 10.117], [0.027, 10.799, 10.111], [3.697, 7.014, 10.079], [3.882, 13.715, 10.39], [3.846, 3.46, 10.174], [-0.001, 3.368, 10.194], [3.86, 1.028, 10.428], [0.13, 6.948, 10.089], [-0.003, 0.926, 10.482], [5.797, 8.155, 10.959], [0.32, 8.799, 11.552], [5.77, 5.243, 11.393], [3.578, 8.826, 11.631], [1.91, 5.099, 11.45], [5.771, 10.899, 11.875], [1.916, 11.045, 11.919], [5.829, 13.753, 12.496], [1.895, 13.83, 12.497], [1.922, 8.303, 13.664], [7.669, 0.501, 13.28], [5.745, 8.268, 13.588], [3.89, 0.393, 13.266], [5.762, 2.607, 13.184], [1.943, 2.54, 13.17], [3.837, 5.916, 13.531], [-0.002, 5.922, 13.531], [3.856, 10.65, 14.143], [-0.014, 10.631, 14.118], [3.852, 14.806, 16.061], [0.0, 14.808, 16.067], [5.769, 7.202, 16.449], [1.921, 7.156, 16.469], [5.764, 1.675, 15.982], [1.931, 1.668, 16.01], [0.028, 9.357, 16.628], [3.815, 9.36, 16.646], [5.776, 11.401, 17.346], [1.914, 11.427, 17.347], [-0.002, 3.729, 16.847], [3.848, 3.745, 16.843], [5.777, 14.177, 18.235], [1.919, 14.174, 18.231], [-0.015, 6.302, 18.476], [3.862, 6.302, 18.478], [0.014, 1.2, 18.638], [3.837, 1.201, 18.631], [1.918, 8.825, 19.056], [5.778, 8.819, 19.06], [5.772, 3.629, 19.065], [1.922, 3.63, 19.061], [-0.004, 11.304, 19.526], [3.85, 11.306, 19.507], [5.773, 6.216, 20.696], [1.92, 6.223, 20.677], [0.009, 14.048, 20.453], [3.843, 14.048, 20.441], [5.771, 0.726, 21.172], [1.925, 0.733, 21.21], [-0.001, 8.324, 21.529], [3.845, 8.315, 21.522], [0.0, 2.914, 21.177], [3.849, 2.913, 21.176], [1.928, 10.561, 21.616], [5.764, 10.563, 21.626]]}}], "notes_on_the_results": {"notes": ["at electron barriers under 0.11 eV the Fermi level is inside r²SCAN's own conduction band, whose electrons may hold the barrier up", "the search could add or remove atoms at the chemical potentials given, as if from a reservoir, and the interface energy includes what that gained; had the two crystals been their only source, with pure elements left over, the same cells would give 1.01 J/m², or less if those elements reacted in turn"]}, "run_times": ["structure search with the learned potential PET-MAD, 5 runs (102 to 208 atoms): 510 to 749 s each on 16 vCPUs (AMD EPYC, Intel Xeon).", "r²SCAN relaxation in our DFT code, 4 runs (154 to 208 atoms): 131 to 408 s each on 16 vCPUs (AMD EPYC).", "r²SCAN single point in our DFT code (204 atoms): 1,335 s on 16 vCPUs (AMD EPYC).", "r²SCAN single point in our DFT code, 2 runs (154 to 158 atoms): 82 to 137 s each on 16 vCPUs (AMD EPYC).", "r²SCAN single point in our DFT code (208 atoms): 89 s on 60 vCPUs (AMD EPYC)."]}